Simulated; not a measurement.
{"material": "monolayer BiOCl on Pt(111)", "family": "contacts to monolayer semiconductors", "design": {"channel": "BiOCl", "contact": "Pt", "face": null}, "system": "monolayer BiOCl on Pt(111)", "channel": "BiOCl", "contact": "Pt", "contact_structure": "fcc", "contact_face": "(111)", "method": "One unstrained sheet on a slab of the contact, relaxed in r²SCAN+rVV10 by our DFT code, with 0.1 eV of Gaussian smearing, from a structure that the learned potential PET-MAD had chosen and relaxed. The Fermi level and the electrostatic potential are from r²SCAN+rVV10 single points in our DFT code. The work of separation is from r²SCAN+rVV10 single points on the whole and its two parts, in our DFT code. The free sheet's HSE06 band edges, from our DFT code, with spin–orbit shifts from HSE06 runs with and without the coupling in our DFT code, are placed by the electrostatic potential at the sheet's innermost atoms. The values are the cells' weighted mean. The check against measurements used spin–orbit shifts from r²SCAN+rVV10 in VASP, and wasn't repeated with the shifts that are used here.", "check_against_measurements": {"summary": "Against published spectra of 18 monolayers on clean conductors (such as those of Bruix et al.), hole barriers were 0.20 eV off (root mean square, and 0.64 at worst), and the change from one channel to another 0.13 eV off, while three monolayer transistors' electron barriers (Xing et al. and Liu et al.) were 0.16 to 0.63 eV under the calculated ones. The change from one contact to another is much less sure: in those spectra it was 0.23 eV off, no better than predicting no change (0.20), and in devices, mostly of thicker flakes that were calculated as one sheet, it was 0.34 eV off against 0.42, a gain that rests on one laboratory's series, with only 5 of 14 large calculated changes measured at half their size or more. One more measured contact gave no result, as its relaxation didn't settle. A later comparison, with one spectrum each of MoSSe, WSSe, PtTe₂, phosphorene, arsenene and PbI₂ (such as that of Sakano et al.), was worse: their hole barriers were 0.38 eV off (0.73 for phosphorene), and a change of channel 0.41 eV, against 0.73 for predicting none. Beyond those, only the dichalcogenides of Mo and W, PtSe₂, InSe and GaSe were compared. The other properties, the metallic compounds and most of the other contacts weren't.", "properties": {"electron barrier": {"bar": "missed, with an error of 0.23 eV in a change of contact in spectra, against 0.20 for predicting no change, though it met the bar in devices and, over all the spectra, for a change of channel", "least_change_taken_as_resolved": "0.45 eV"}, "hole barrier": {"bar": "missed, with an error of 0.23 eV in a change of contact in spectra, against 0.20 for predicting no change, though it met the bar in devices and, over all the spectra, for a change of channel", "least_change_taken_as_resolved": "0.45 eV"}}, "failed": {"a barrier's change between two contacts, against spectra": "an error in a change of 0.23 eV, against a bar of 0.40 and 0.20 for predicting no change, though it beat that against devices"}}, "limits": "This is an ideal, clean and static contact to an undoped sheet, unlike a metal that is evaporated straight onto one. The free sheet's edges are moved rigidly, which leaves out the contact's screening of the gap and the mixing of their states. Barriers read from transistors can be far lower. Only pure Fe, Co and Ni have spin, and no charge density wave is looked for, though a contact's free top layer can relax into one. The sheet can shift one thin slab's work function by up to about 0.3 eV.", "definitions": "The electron barrier is the sheet's conduction edge less the Fermi level, and the hole barrier the Fermi level less its valence edge. The spacing is between the two facing planes of atoms. The work of separation parts the two without letting either relax.", "free_sheet": {"structure": "matlockite type", "lattice_A": [3.851, 3.851], "ionisation_energy_eV": 8.152, "electron_affinity_eV": 4.731}, "values": {"electron_barrier_eV": 0.441, "hole_barrier_eV": 2.981, "work_function_of_slab_underside_eV": 5.866, "vacuum_level_change_on_adding_sheet_eV": -0.661, "rigid_work_of_separation_J_per_m2": 0.46, "spacing_between_outer_planes_A": 2.937}, "cells": [{"contact_thickness": "4 planes", "contact_strains": [-0.0085, -0.0187], "area_A2": 103.84, "weight": 0.5, "values": {"electron_barrier_eV": 0.438, "hole_barrier_eV": 2.984, "work_function_of_slab_underside_eV": 5.855, "vacuum_level_change_on_adding_sheet_eV": -0.652, "rigid_work_of_separation_J_per_m2": 0.46, "spacing_between_outer_planes_A": 2.939}, "largest_force_eV_per_A": 0.03, "structure_from_learned_potential": {"cell_A": [[3.851, 3.851, 0.0], [-15.406, 11.554, 0.0], [0.0, 0.0, 29.269]], "symbols": ["Bi", "Cl", "Bi", "O", "O", "Cl", "Bi", "Cl", "Bi", "O", "O", "Cl", "Bi", "Cl", "Bi", "O", "O", "Cl", "Bi", "Cl", "Bi", "O", "O", "Cl", "Bi", "Cl", "Bi", "O", "O", "Cl", "Bi", "Cl", "Bi", "O", "O", "Cl", "Bi", "Cl", "Bi", "O", "O", "Cl", "Pt", "Pt", "Pt", "Pt", "Pt", "Pt", "Pt", "Pt", "Pt", "Pt", "Pt", "Pt", "Pt", "Pt", "Pt", "Pt", "Pt", "Pt", "Pt", "Pt", "Pt", "Pt", "Pt", "Pt", "Pt", "Pt", "Pt", "Pt", "Pt", "Pt", "Pt", "Pt", "Pt", "Pt", "Pt", "Pt", "Pt", "Pt", "Pt", "Pt", "Pt", "Pt", "Pt", "Pt", "Pt", "Pt", "Pt", "Pt", "Pt", "Pt", "Pt", "Pt", "Pt", "Pt", "Pt", "Pt", "Pt", "Pt", "Pt", "Pt", "Pt", "Pt", "Pt", "Pt"], "positions_A": [[-22.827, 26.727, 20.873], [-20.899, 28.652, 22.269], [-20.901, 28.649, 18.338], [-22.826, 28.657, 19.601], [-20.9, 26.728, 19.601], [-22.824, 26.726, 16.934], [-18.975, 22.876, 20.875], [-17.047, 24.8, 22.269], [-17.051, 24.8, 18.342], [-18.975, 24.802, 19.601], [-17.049, 22.875, 19.6], [-18.958, 22.857, 16.92], [-18.975, 26.727, 20.875], [-17.05, 28.654, 22.269], [-17.052, 28.653, 18.343], [-18.975, 28.653, 19.602], [-17.049, 26.727, 19.6], [-18.991, 26.742, 16.919], [-15.124, 19.026, 20.878], [-13.196, 20.949, 22.269], [-13.199, 20.948, 18.353], [-15.124, 20.946, 19.601], [-13.2, 19.024, 19.601], [-15.108, 19.006, 16.873], [-15.124, 22.876, 20.873], [-13.197, 24.801, 22.269], [-13.203, 24.803, 18.338], [-15.123, 24.802, 19.601], [-13.194, 22.876, 19.6], [-15.122, 22.877, 16.929], [-11.271, 15.172, 20.878], [-9.346, 17.099, 22.269], [-9.349, 17.098, 18.354], [-11.272, 17.097, 19.602], [-9.35, 15.172, 19.601], [-11.29, 15.188, 16.877], [-11.272, 19.024, 20.875], [-9.346, 20.95, 22.269], [-9.349, 20.949, 18.341], [-11.271, 20.952, 19.601], [-9.344, 19.025, 19.602], [-11.269, 19.026, 16.921], [0.024, 0.012, 14.026], [1.943, 1.942, 14.017], [-0.701, 2.666, 14.007], [-3.349, 3.387, 14.025], [1.22, 4.585, 14.009], [-1.431, 5.317, 14.018], [-4.077, 6.041, 14.002], [-6.724, 6.76, 14.017], [-9.373, 7.48, 14.009], [-2.155, 7.962, 14.003], [-4.804, 8.69, 14.012], [-7.447, 9.406, 14.01], [-10.092, 10.125, 14.008], [-12.736, 10.847, 14.004], [-8.167, 12.052, 14.021], [-10.814, 12.767, 14.005], [-11.956, 13.881, 11.668], [-13.881, 11.956, 11.668], [-1.123, 1.123, 11.668], [0.08, 5.697, 11.668], [0.802, 3.049, 11.668], [-1.846, 3.771, 11.668], [-4.493, 4.493, 11.668], [-3.29, 9.067, 11.668], [-5.938, 9.789, 11.668], [-2.568, 6.419, 11.668], [-5.216, 7.141, 11.668], [-7.863, 7.863, 11.668], [-10.511, 8.586, 11.668], [-9.308, 13.159, 11.668], [-8.586, 10.511, 11.668], [-11.234, 11.234, 11.668], [-12.357, 12.357, 9.356], [-10.431, 14.282, 9.356], [2.327, 3.45, 9.356], [-0.321, 4.172, 9.356], [0.401, 1.524, 9.356], [-2.247, 2.247, 9.356], [-1.043, 6.82, 9.356], [-3.691, 7.542, 9.356], [-6.339, 8.265, 9.356], [-2.969, 4.895, 9.356], [-5.617, 5.617, 9.356], [-8.265, 6.339, 9.356], [-7.061, 10.912, 9.356], [-9.709, 11.635, 9.356], [-8.987, 8.987, 9.356], [-11.635, 9.709, 9.356], [-12.758, 10.832, 7.0], [-10.832, 12.758, 7.0], [1.926, 1.926, 7.0], [-0.722, 2.648, 7.0], [0.0, 0.0, 7.0], [1.204, 4.574, 7.0], [-1.444, 5.296, 7.0], [-4.092, 6.018, 7.0], [-6.74, 6.74, 7.0], [-3.37, 3.37, 7.0], [-2.166, 7.944, 7.0], [-4.814, 8.666, 7.0], [-7.462, 9.388, 7.0], [-10.11, 10.11, 7.0], [-9.388, 7.462, 7.0], [-8.184, 12.036, 7.0]]}, "structure_after_dft": {"cell_A": [[3.851, 3.851, 0.0], [-15.406, 11.554, 0.0], [0.0, 0.0, 29.269]], "symbols": ["Bi", "Cl", "Bi", "O", "O", "Cl", "Bi", "Cl", "Bi", "O", "O", "Cl", "Bi", "Cl", "Bi", "O", "O", "Cl", "Bi", "Cl", "Bi", "O", "O", "Cl", "Bi", "Cl", "Bi", "O", "O", "Cl", "Bi", "Cl", "Bi", "O", "O", "Cl", "Bi", "Cl", "Bi", "O", "O", "Cl", "Pt", "Pt", "Pt", "Pt", "Pt", "Pt", "Pt", "Pt", "Pt", "Pt", "Pt", "Pt", "Pt", "Pt", "Pt", "Pt", "Pt", "Pt", "Pt", "Pt", "Pt", "Pt", "Pt", "Pt", "Pt", "Pt", "Pt", "Pt", "Pt", "Pt", "Pt", "Pt", "Pt", "Pt", "Pt", "Pt", "Pt", "Pt", "Pt", "Pt", "Pt", "Pt", "Pt", "Pt", "Pt", "Pt", "Pt", "Pt", "Pt", "Pt", "Pt", "Pt", "Pt", "Pt", "Pt", "Pt", "Pt", "Pt", "Pt", "Pt", "Pt", "Pt", "Pt", "Pt"], "positions_A": [[-22.834, 26.732, 20.82], [-20.905, 28.654, 22.206], [-20.899, 28.648, 18.291], [-22.831, 28.656, 19.551], [-20.903, 26.728, 19.561], [-22.827, 26.726, 16.964], [-18.976, 22.874, 20.826], [-17.048, 24.796, 22.21], [-17.049, 24.798, 18.293], [-18.977, 24.799, 19.561], [-17.05, 22.872, 19.56], [-18.961, 22.857, 16.953], [-18.976, 26.725, 20.827], [-17.053, 28.654, 22.21], [-17.053, 28.653, 18.294], [-18.978, 28.652, 19.561], [-17.051, 26.725, 19.56], [-18.991, 26.741, 16.96], [-15.122, 19.02, 20.817], [-13.196, 20.944, 22.204], [-13.198, 20.948, 18.276], [-15.122, 20.942, 19.55], [-13.201, 19.022, 19.546], [-15.113, 19.004, 16.892], [-15.119, 22.868, 20.819], [-13.196, 24.796, 22.205], [-13.202, 24.802, 18.29], [-15.123, 24.799, 19.56], [-13.194, 22.87, 19.55], [-15.121, 22.874, 16.966], [-11.276, 15.174, 20.817], [-9.352, 17.1, 22.205], [-9.348, 17.098, 18.277], [-11.274, 17.095, 19.546], [-9.353, 15.174, 19.551], [-11.294, 15.187, 16.896], [-11.274, 19.022, 20.809], [-9.348, 20.948, 22.2], [-9.348, 20.948, 18.278], [-11.273, 20.95, 19.545], [-9.346, 19.023, 19.546], [-11.27, 19.024, 16.952], [0.021, 0.008, 14.02], [1.945, 1.934, 14.005], [-0.705, 2.662, 13.997], [-3.353, 3.386, 14.02], [1.218, 4.584, 13.998], [-1.433, 5.314, 14.007], [-4.079, 6.037, 13.994], [-6.724, 6.753, 14.003], [-9.375, 7.473, 13.992], [-2.158, 7.957, 13.994], [-4.806, 8.685, 14.004], [-7.446, 9.401, 13.992], [-10.09, 10.115, 13.999], [-12.74, 10.84, 13.994], [-8.169, 12.046, 14.006], [-10.814, 12.764, 13.995], [-11.956, 13.881, 11.676], [-13.881, 11.956, 11.676], [-1.123, 1.123, 11.676], [0.08, 5.697, 11.676], [0.802, 3.049, 11.676], [-1.846, 3.771, 11.676], [-4.493, 4.493, 11.676], [-3.29, 9.067, 11.676], [-5.938, 9.789, 11.676], [-2.568, 6.419, 11.676], [-5.216, 7.141, 11.676], [-7.863, 7.863, 11.676], [-10.511, 8.586, 11.676], [-9.308, 13.159, 11.676], [-8.586, 10.511, 11.676], [-11.234, 11.234, 11.676], [-12.357, 12.357, 9.383], [-10.431, 14.282, 9.383], [2.327, 3.45, 9.383], [-0.321, 4.172, 9.383], [0.401, 1.524, 9.383], [-2.247, 2.247, 9.383], [-1.043, 6.82, 9.383], [-3.691, 7.542, 9.383], [-6.339, 8.265, 9.383], [-2.969, 4.895, 9.383], [-5.617, 5.617, 9.383], [-8.265, 6.339, 9.383], [-7.061, 10.912, 9.383], [-9.709, 11.635, 9.383], [-8.987, 8.987, 9.383], [-11.635, 9.709, 9.383], [-12.758, 10.832, 7.062], [-10.832, 12.758, 7.062], [1.926, 1.926, 7.062], [-0.722, 2.648, 7.062], [0.0, 0.0, 7.062], [1.204, 4.574, 7.062], [-1.444, 5.296, 7.062], [-4.092, 6.018, 7.062], [-6.74, 6.74, 7.062], [-3.37, 3.37, 7.062], [-2.166, 7.944, 7.062], [-4.814, 8.666, 7.062], [-7.462, 9.388, 7.062], [-10.11, 10.11, 7.062], [-9.388, 7.462, 7.062], [-8.184, 12.036, 7.062]]}}, {"contact_thickness": "5 planes", "contact_strains": [-0.0085, -0.0187], "area_A2": 103.84, "weight": 0.5, "values": {"electron_barrier_eV": 0.443, "hole_barrier_eV": 2.978, "work_function_of_slab_underside_eV": 5.878, "vacuum_level_change_on_adding_sheet_eV": -0.67, "rigid_work_of_separation_J_per_m2": 0.459, "spacing_between_outer_planes_A": 2.935}, "largest_force_eV_per_A": 0.012, "structure_from_learned_potential": {"cell_A": [[3.851, 3.851, 0.0], [-15.406, 11.554, 0.0], [0.0, 0.0, 31.617]], "symbols": ["Bi", "Cl", "Bi", "O", "O", "Cl", "Bi", "Cl", "Bi", "O", "O", "Cl", "Bi", "Cl", "Bi", "O", "O", "Cl", "Bi", "Cl", "Bi", "O", "O", "Cl", "Bi", "Cl", "Bi", "O", "O", "Cl", "Bi", "Cl", "Bi", "O", "O", "Cl", "Bi", "Cl", "Bi", "O", "O", "Cl", "Pt", "Pt", "Pt", "Pt", "Pt", "Pt", "Pt", "Pt", "Pt", "Pt", "Pt", "Pt", "Pt", "Pt", "Pt", "Pt", "Pt", "Pt", "Pt", "Pt", "Pt", "Pt", "Pt", "Pt", "Pt", "Pt", "Pt", "Pt", "Pt", "Pt", "Pt", "Pt", "Pt", "Pt", "Pt", "Pt", "Pt", "Pt", "Pt", "Pt", "Pt", "Pt", "Pt", "Pt", "Pt", "Pt", "Pt", "Pt", "Pt", "Pt", "Pt", "Pt", "Pt", "Pt", "Pt", "Pt", "Pt", "Pt", "Pt", "Pt", "Pt", "Pt", "Pt", "Pt", "Pt", "Pt", "Pt", "Pt", "Pt", "Pt", "Pt", "Pt", "Pt", "Pt", "Pt", "Pt", "Pt", "Pt", "Pt", "Pt"], "positions_A": [[-22.827, 26.727, 23.218], [-20.9, 28.651, 24.617], [-20.901, 28.649, 20.682], [-22.827, 28.657, 21.947], [-20.901, 26.728, 21.946], [-22.824, 26.725, 19.275], [-18.976, 22.875, 23.22], [-17.047, 24.798, 24.617], [-17.052, 24.8, 20.688], [-18.975, 24.801, 21.947], [-17.049, 22.874, 21.945], [-18.957, 22.855, 19.258], [-18.975, 26.727, 23.22], [-17.05, 28.653, 24.617], [-17.053, 28.652, 20.688], [-18.976, 28.652, 21.946], [-17.049, 26.726, 21.946], [-18.993, 26.743, 19.258], [-15.125, 19.025, 23.223], [-13.196, 20.948, 24.617], [-13.199, 20.948, 20.698], [-15.124, 20.945, 21.946], [-13.2, 19.023, 21.946], [-15.107, 19.004, 19.21], [-15.124, 22.875, 23.218], [-13.197, 24.801, 24.617], [-13.204, 24.802, 20.682], [-15.122, 24.801, 21.945], [-13.194, 22.875, 21.945], [-15.123, 22.877, 19.27], [-11.271, 15.171, 23.224], [-9.347, 17.098, 24.617], [-9.35, 17.098, 20.699], [-11.273, 17.096, 21.947], [-9.351, 15.172, 21.946], [-11.292, 15.189, 19.214], [-11.273, 19.024, 23.221], [-9.346, 20.949, 24.617], [-9.349, 20.948, 20.685], [-11.272, 20.952, 21.946], [-9.344, 19.025, 21.947], [-11.269, 19.026, 19.261], [0.021, 0.01, 16.361], [1.94, 1.94, 16.352], [-0.703, 2.665, 16.344], [-3.352, 3.386, 16.36], [1.218, 4.584, 16.345], [-1.434, 5.316, 16.353], [-4.08, 6.04, 16.339], [-6.726, 6.759, 16.352], [-9.375, 7.479, 16.346], [-2.158, 7.961, 16.34], [-4.807, 8.689, 16.349], [-7.45, 9.404, 16.346], [-10.095, 10.123, 16.345], [-12.738, 10.845, 16.341], [-8.169, 12.05, 16.357], [-10.816, 12.764, 16.342], [-11.956, 13.881, 13.999], [-13.881, 11.956, 13.999], [-1.123, 1.123, 13.999], [0.08, 5.697, 13.999], [0.802, 3.049, 13.999], [-1.846, 3.771, 13.999], [-4.493, 4.493, 13.999], [-3.29, 9.067, 13.999], [-5.938, 9.789, 13.999], [-2.568, 6.419, 13.999], [-5.216, 7.141, 13.999], [-7.863, 7.863, 13.999], [-10.511, 8.586, 13.999], [-9.308, 13.159, 13.999], [-8.586, 10.511, 13.999], [-11.234, 11.234, 13.999], [-12.357, 12.357, 11.685], [-10.431, 14.282, 11.685], [2.327, 3.45, 11.685], [-0.321, 4.172, 11.685], [0.401, 1.524, 11.685], [-2.247, 2.247, 11.685], [-1.043, 6.82, 11.685], [-3.691, 7.542, 11.685], [-6.339, 8.265, 11.685], [-2.969, 4.895, 11.685], [-5.617, 5.617, 11.685], [-8.265, 6.339, 11.685], [-7.061, 10.912, 11.685], [-9.709, 11.635, 11.685], [-8.987, 8.987, 11.685], [-11.635, 9.709, 11.685], [-12.758, 10.832, 9.362], [-10.832, 12.758, 9.362], [1.926, 1.926, 9.362], [-0.722, 2.648, 9.362], [0.0, 0.0, 9.362], [1.204, 4.574, 9.362], [-1.444, 5.296, 9.362], [-4.092, 6.018, 9.362], [-6.74, 6.74, 9.362], [-3.37, 3.37, 9.362], [-2.166, 7.944, 9.362], [-4.814, 8.666, 9.362], [-7.462, 9.388, 9.362], [-10.11, 10.11, 9.362], [-9.388, 7.462, 9.362], [-8.184, 12.036, 9.362], [-9.308, 13.159, 7.0], [-11.234, 11.234, 7.0], [-13.881, 11.956, 7.0], [-1.123, 1.123, 7.0], [-11.956, 13.881, 7.0], [0.802, 3.049, 7.0], [-1.846, 3.771, 7.0], [-4.493, 4.493, 7.0], [-3.29, 9.067, 7.0], [0.08, 5.697, 7.0], [-2.568, 6.419, 7.0], [-5.216, 7.141, 7.0], [-7.863, 7.863, 7.0], [-10.511, 8.586, 7.0], [-5.938, 9.789, 7.0], [-8.586, 10.511, 7.0]]}, "structure_after_dft": {"cell_A": [[3.851, 3.851, 0.0], [-15.406, 11.554, 0.0], [0.0, 0.0, 31.617]], "symbols": ["Bi", "Cl", "Bi", "O", "O", "Cl", "Bi", "Cl", "Bi", "O", "O", "Cl", "Bi", "Cl", "Bi", "O", "O", "Cl", "Bi", "Cl", "Bi", "O", "O", "Cl", "Bi", "Cl", "Bi", "O", "O", "Cl", "Bi", "Cl", "Bi", "O", "O", "Cl", "Bi", "Cl", "Bi", "O", "O", "Cl", "Pt", "Pt", "Pt", "Pt", "Pt", "Pt", "Pt", "Pt", "Pt", "Pt", "Pt", "Pt", "Pt", "Pt", "Pt", "Pt", "Pt", "Pt", "Pt", "Pt", "Pt", "Pt", "Pt", "Pt", "Pt", "Pt", "Pt", "Pt", "Pt", "Pt", "Pt", "Pt", "Pt", "Pt", "Pt", "Pt", "Pt", "Pt", "Pt", "Pt", "Pt", "Pt", "Pt", "Pt", "Pt", "Pt", "Pt", "Pt", "Pt", "Pt", "Pt", "Pt", "Pt", "Pt", "Pt", "Pt", "Pt", "Pt", "Pt", "Pt", "Pt", "Pt", "Pt", "Pt", "Pt", "Pt", "Pt", "Pt", "Pt", "Pt", "Pt", "Pt", "Pt", "Pt", "Pt", "Pt", "Pt", "Pt", "Pt", "Pt"], "positions_A": [[-22.835, 26.731, 23.153], [-20.906, 28.654, 24.54], [-20.899, 28.646, 20.623], [-22.831, 28.655, 21.882], [-20.903, 26.727, 21.894], [-22.826, 26.724, 19.296], [-18.976, 22.873, 23.161], [-17.047, 24.795, 24.544], [-17.049, 24.797, 20.628], [-18.977, 24.798, 21.895], [-17.05, 22.871, 21.893], [-18.961, 22.856, 19.284], [-18.977, 26.724, 23.161], [-17.054, 28.654, 24.544], [-17.053, 28.652, 20.629], [-18.979, 28.651, 21.894], [-17.051, 26.724, 21.895], [-18.992, 26.739, 19.29], [-15.122, 19.019, 23.148], [-13.196, 20.943, 24.536], [-13.199, 20.947, 20.608], [-15.122, 20.941, 21.881], [-13.202, 19.021, 21.876], [-15.112, 19.004, 19.216], [-15.119, 22.866, 23.151], [-13.195, 24.795, 24.539], [-13.204, 24.803, 20.622], [-15.123, 24.798, 21.893], [-13.194, 22.87, 21.881], [-15.125, 22.874, 19.298], [-11.277, 15.173, 23.149], [-9.353, 17.1, 24.537], [-9.348, 17.096, 20.61], [-11.274, 17.093, 21.877], [-9.353, 15.173, 21.882], [-11.294, 15.186, 19.222], [-11.274, 19.022, 23.14], [-9.348, 20.948, 24.532], [-9.348, 20.947, 20.609], [-11.274, 20.95, 21.876], [-9.346, 19.022, 21.877], [-11.272, 19.023, 19.284], [-0.007, 0.0, 16.355], [1.921, 1.923, 16.336], [-0.731, 2.652, 16.33], [-3.381, 3.374, 16.356], [1.192, 4.574, 16.33], [-1.458, 5.302, 16.339], [-4.103, 6.026, 16.327], [-6.748, 6.741, 16.338], [-9.398, 7.463, 16.325], [-2.182, 7.947, 16.327], [-4.831, 8.675, 16.337], [-7.47, 9.392, 16.325], [-10.112, 10.105, 16.332], [-12.763, 10.831, 16.327], [-8.195, 12.04, 16.34], [-10.838, 12.757, 16.328], [-11.956, 13.881, 13.998], [-13.881, 11.956, 13.998], [-1.123, 1.123, 13.998], [0.08, 5.697, 13.998], [0.802, 3.049, 13.998], [-1.846, 3.771, 13.998], [-4.493, 4.493, 13.998], [-3.29, 9.067, 13.998], [-5.938, 9.789, 13.998], [-2.568, 6.419, 13.998], [-5.216, 7.141, 13.998], [-7.863, 7.863, 13.998], [-10.511, 8.586, 13.998], [-9.308, 13.159, 13.998], [-8.586, 10.511, 13.998], [-11.234, 11.234, 13.998], [-12.357, 12.357, 11.703], [-10.431, 14.282, 11.703], [2.327, 3.45, 11.703], [-0.321, 4.172, 11.703], [0.401, 1.524, 11.703], [-2.247, 2.247, 11.703], [-1.043, 6.82, 11.703], [-3.691, 7.542, 11.703], [-6.339, 8.265, 11.703], [-2.969, 4.895, 11.703], [-5.617, 5.617, 11.703], [-8.265, 6.339, 11.703], [-7.061, 10.912, 11.703], [-9.709, 11.635, 11.703], [-8.987, 8.987, 11.703], [-11.635, 9.709, 11.703], [-12.758, 10.832, 9.407], [-10.832, 12.758, 9.407], [1.926, 1.926, 9.407], [-0.722, 2.648, 9.407], [0.0, 0.0, 9.407], [1.204, 4.574, 9.407], [-1.444, 5.296, 9.407], [-4.092, 6.018, 9.407], [-6.74, 6.74, 9.407], [-3.37, 3.37, 9.407], [-2.166, 7.944, 9.407], [-4.814, 8.666, 9.407], [-7.462, 9.388, 9.407], [-10.11, 10.11, 9.407], [-9.388, 7.462, 9.407], [-8.184, 12.036, 9.407], [-9.308, 13.159, 7.073], [-11.234, 11.234, 7.073], [-13.881, 11.956, 7.073], [-1.123, 1.123, 7.073], [-11.956, 13.881, 7.073], [0.802, 3.049, 7.073], [-1.846, 3.771, 7.073], [-4.493, 4.493, 7.073], [-3.29, 9.067, 7.073], [0.08, 5.697, 7.073], [-2.568, 6.419, 7.073], [-5.216, 7.141, 7.073], [-7.863, 7.863, 7.073], [-10.511, 8.586, 7.073], [-5.938, 9.789, 7.073], [-8.586, 10.511, 7.073]]}}], "run_times": ["starting structure from the learned potential PET-MAD, 2 runs (106 to 122 atoms): 38 to 39 s each on 16 vCPUs (AMD EPYC).", "r²SCAN+rVV10 relaxation in our DFT code, 2 runs (106 to 122 atoms): 389 to 793 s each on 60 vCPUs (AMD EPYC).", "r²SCAN+rVV10 single point in our DFT code, 2 runs (106 to 122 atoms): 157 to 232 s each on 60 vCPUs (AMD EPYC).", "r²SCAN+rVV10 single points on the whole and its two parts in our DFT code, 2 runs (106 to 122 atoms): 221 to 266 s each on 60 vCPUs (AMD EPYC).", "HSE06 run on the free sheet of BiOCl for its spin–orbit shifts, without the coupling, started from r²SCAN, in our DFT code (6 atoms): 737 s on 16 vCPUs (Intel Xeon).", "HSE06 run on the free sheet of BiOCl for its spin–orbit shifts, with the coupling, started from r²SCAN, in our DFT code (6 atoms): 1,462 s on 16 vCPUs (Intel Xeon)."]}